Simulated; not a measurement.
{"formula": "InAlN2", "space_group": "I-42d", "property": "point defect", "of": {"defect": "C on N's site"}, "method": {"name": "HSE06 supercell at one k-point, with the atoms held where r²SCAN left them after a search in PBEsol, and corrected for its size", "program": "VASP 6.6.1, with our DFT code for the band gap and the permittivities, and pydefect 0.10.1 for the correction", "known_error": "Only two deep acceptors' levels were checked, which were 0.06 and 0.13 eV deeper than measured."}, "notes": ["Charges from +3 to −1 were calculated, in a supercell of 80 atoms whose images lie 10.3 Å apart. There, at one mean-value k-point, away from Γ, VASP relaxed 15 defect structures with PBEsol, and then, with r²SCAN, the best at each charge that the defect held. A relaxation stops, often at its first step in the second functional, once it is predicted to gain under 4 meV more in the first or 8 meV in the second, and that gain is counted. One that runs out of steps may have up to 50 meV left. The size correction (after Kumagai and Oba) uses a static permittivity of 10.1 to 10.4 by axis.", "VASP then ran HSE06 on six of the defect's structures and on the perfect cell, with the atoms held. Those are the states that were stable in r²SCAN or might become so, and the hybrid hasn't tested any other charge. The valence-band top is the perfect cell's highest level, moved by r²SCAN's step from its k-point to the true top, and the gap of 2.5 eV is HSE06's by our DFT code.", "Each charge's spin was chosen in PBEsol, at a k-point that splits degenerate levels, so a higher one may be the true one. Only the nearest neighbours are listed, so longer bonds may be left out.", "The remaining notes are on the crystal's structure and ground state.", "The gap in r²SCAN is typically 20 to 30% too narrow, by our tests."], "caution": "Some of these results are doubtful; see the notes after them.", "structure": {"cell": {"a": 4.707, "c": 9.184}, "sites": [["In", "4a", 0, 0, 0], ["Al", "4b", 0, 0, 0.5], ["N", "8d", 0.2985, 0.25, 0.125]], "relaxed_in": "r²SCAN", "starting_structure": "a calculated one from the Alexandria database"}, "values": {"host_band_gap_eV": 2.54, "stable_charges": [3, 0, -1], "further_charges_may_be_stable": true, "transition_levels": [{"charges": "+3/0", "above_valence_band_eV": 0.55, "below_conduction_band_eV": 1.98}, {"charges": "0/-1", "above_valence_band_eV": 1.32, "below_conduction_band_eV": 1.22}]}, "ground_state": {"method": "r²SCAN", "program": "our DFT code", "energy_above_hull_meV_per_atom": 35, "magnetic_order": "none"}, "notes_on_the_results": {"notes": ["As the Fermi level rises through the gap, the defect's charge goes from +3 to 0, then −1. (+3/0) lies 0.55 eV above the valence-band top and 1.98 eV below the conduction-band bottom. It takes more than one electron at once (negative U), and there the charge +2 lies 0.19 eV higher and +1 lies 0.00 eV higher. (0/−1) lies 1.32 eV above the valence-band top and 1.22 eV below the conduction-band bottom.", "Counting from the valence-band top, the study from r²SCAN's energies, in the same gap, has (+3/+1) at 0.46 eV; (+1/0) at 0.73 eV; (0/−1) at 1.47 eV.", "At a charge of −1, it has 2 Al at 1.93 Å and 2 In at 2.14 Å, where N had 2 Al at 1.90 Å and 2 In at 2.16 Å. At a charge of 0, with one unpaired electron and 43% of the atoms' spin on one C, it has 2 Al at 1.96 Å and 2 In at 2.21 Å, where N had 2 Al at 1.90 Å and 2 In at 2.16 Å. At a charge of +3, with two unpaired electrons and 61% of the atoms' spin on one C and one N, it has 1 N at 1.37 Å, 1 Al at 2.04 Å and 1 In at 2.35 Å, where N had 2 Al at 1.90 Å and 2 In at 2.16 Å (of which 1 In is now 3.33 Å away and 1 Al is now 2.14 Å away), and lies 1.0 Å off the site, and one N atom has moved 0.8 Å towards the defect's site.", "HSE06 often makes so wide a gap too narrow, by a few tenths of an eV or, in the widest, by over 2 eV, so levels may lie further from one edge or both than is given, and one just inside the true gap may be missed.", "The remaining notes are on the crystal's structure and ground state.", "Another structure of this formula, one from the Materials Project in space group Pna2_1, lies 22 meV per atom below the crystal."]}, "run_times": {"this_property": ["Our DFT code, r²SCAN single point (8 atoms, 5×5×5 k-mesh): 5 s on 4 vCPUs (AMD EPYC).", "Our DFT code, HSE06 single point (8 atoms, 5×5×5 k-mesh): 16 s on 16 vCPUs (AMD EPYC).", "Our DFT code, r²SCAN single point with band energies (8 atoms, 6×6×6 k-mesh, bands at 4 k-points): 7 s on 4 vCPUs (AMD EPYC).", "Our DFT code, r²SCAN DFPT Γ-point phonons, permittivity and Born charges with their ground state (8 atoms, 128 k-points, further k-points of its own for the field's response): 21 s on 16 vCPUs (AMD EPYC).", "pydefect, finite-size charge corrections, 26 runs: 2 to 4 s each on 4 vCPUs, summing to 64 s.", "Its runs, timed or not, include those on the perfect crystal, and the semilocal search for the defect's structures."]}}